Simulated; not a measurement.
{"formula": "C7H6ClNS", "space_group": "P-1", "property": "relaxed structure and formation energy", "method": {"name": "r²SCAN+rVV10", "program": "dft", "known_error": "On molecular and organic crystals with hydrogen in our tests, none with a Hubbard U, it put 14 formation energies 0.1 eV per atom below their measured enthalpies, and made volumes 5% too small, on average. Its competing phases and elements may have used any of our builds. Put on one zero, their energies agreed within 0.13 meV per atom in nine of ten, but about one magnetic run in fifty ended in another state."}, "notes": ["The hull is built from a list of measured and predicted phases of these elements, in the same method. Most of those were relaxed by a learned potential and then loosely by DFT, which in a few left the potential's cell as it was.", "The formation energy leaves out zero-point energy, which matters with so much hydrogen, and in our tests those of compounds rich in N–H bonds lay 0.06 to 0.19 eV per atom below their measured enthalpies.", "The cohesive energy is relative to free atoms, and not to free molecules.", "An organic compound can lie far above the hull and still keep, since its bonds change only over high barriers.", "The groups are judged by their atoms' distances, and leave out bonds to metals.", "A label such as C1 counts that element's sites, in the structure's order.", "The formation energy is relative to graphite, H₂ molecules, N₂ molecules, orthorhombic S₈ and Cl₂ molecules.", "Our list of phases has no other structure of this formula, so none was compared.", "In a crystal of molecules, the gap in r²SCAN+rVV10 was typically 35 to 45% narrower than by G₀W₀ in our tests."], "values": {"formation_energy_eV_per_atom": -0.06, "energy_above_hull_meV_per_atom": 245, "cohesive_energy_eV_per_atom": 4.88, "band_gap_eV": 2.46, "gap_is_direct": true, "least_direct_gap_eV": 2.46, "density_g_per_cm3": 1.62, "volume_Å3_per_atom": 11.02, "magnetic_order": "none", "covalent_groups_of_non_metals_per_formula_unit": {"C7H6ClNS": 1}, "dimensions_of_bonding": 0, "is_polar": false, "nearest_neighbours_Å": {"H–N": 1.01, "C–H": 1.08, "C–N": 1.32, "C–C": 1.38, "C–S": 1.68, "C–Cl": 1.74}, "neighbours": {"C1, C2, C3 and C7": "1 H at 1.08 Å and 2 C at 1.38 to 1.40 Å (C–C–C 118 to 121°)", "C4": "3 C (2 at 1.40 and 1 at 1.48 Å)", "C5": "2 C at 1.38 and 1.39 Å (122° apart) and 1 Cl at 1.74 Å", "C6": "1 N at 1.32 Å, 1 C at 1.48 Å (N–C–C 117°) and 1 S at 1.68 Å", "H1, H2, H4 and H6": "1 C at 1.08 Å", "H3 and H5": "1 N at 1.01 to 1.02 Å, facing 1 S at 2.42 to 2.46 Å (N–H···S 137 to 159°)", "N": "2 H at 1.01 and 1.02 Å (116° apart) and 1 C at 1.32 Å", "S": "1 C at 1.68 Å", "Cl": "1 C at 1.74 Å"}, "lowest_mixture_of_other_formulas": [{"formula": "C", "share_of_atoms": 0.406}, {"formula": "NH4Cl", "space_group": "P-43m", "share_of_atoms": 0.375, "formation_energy_eV_per_atom": -0.706, "structure_is_from": "the Materials Project"}, {"formula": "CH4", "space_group": "I-43m", "share_of_atoms": 0.156, "formation_energy_eV_per_atom": -0.258, "structure_is_from": "the Materials Project"}, {"formula": "S", "share_of_atoms": 0.062}], "energy_above_that_mixture_meV_per_atom": 245}, "measured": ["Measured at 294 K: a = 4.042 Å, b = 5.697 Å, c = 16.617 Å, α = 91.14°, β = 95.90° and γ = 92.81° (Eccles et al., Crystal Growth & Design, 2014; COD 4510577). The relaxed volume is 7.2% smaller. In the measured cell, the relaxed fractional coordinates put every atom but H within 0.14 Å of its measured place, and every H within 0.22 Å. A measured place of H is often rough, above all where it was found with X-rays, which hardly see H and put it too near the atom that it is bonded to.", "Measured: volume 11.88 Å³/atom (294 K, diffraction)."], "structure": {"cell": {"a": 3.852, "b": 5.585, "c": 16.476, "alpha": 91.02, "beta": 95.71, "gamma": 90.65}, "sites": [["C", "2i", -0.0032, 0.2546, 0.2332], ["C", "2i", 0.0584, 0.7879, 0.6864], ["C", "2i", 0.0623, 0.3725, 0.3756], ["C", "2i", 0.176, 0.4618, 0.2133], ["C", "2i", 0.2359, 0.5784, 0.3551], ["C", "2i", 0.2595, 0.5052, 0.1288], ["C", "2i", 0.2919, 0.6261, 0.2753], ["H", "2i", 0.0219, 0.3385, 0.4385], ["H", "2i", 0.1064, 0.8753, 0.8129], ["H", "2i", 0.1429, 0.1581, 0.0935], ["H", "2i", 0.1978, 0.9477, 0.6711], ["H", "2i", 0.2789, 0.3379, 0.0184], ["H", "2i", 0.4315, 0.7855, 0.2599], ["N", "2i", 0.2008, 0.3255, 0.0756], ["S", "2i", 0.4304, 0.7662, 0.1006], ["Cl", "2i", 0.3993, 0.7774, 0.4325]], "relaxed_in": "r²SCAN+rVV10", "before_relaxation": {"source": "a measured one from the Crystallography Open Database", "space_group": "P-1", "cell": {"a": 4.042, "b": 5.697, "c": 16.617, "alpha": 91.14, "beta": 95.9, "gamma": 92.81}, "sites": [["C", "2i", 0.0075, 0.2558, 0.2332], ["C", "2i", 0.0554, 0.7823, 0.688], ["C", "2i", 0.0598, 0.3775, 0.3733], ["C", "2i", 0.189, 0.4569, 0.2136], ["C", "2i", 0.2383, 0.5766, 0.3535], ["C", "2i", 0.2761, 0.4976, 0.1299], ["C", "2i", 0.3022, 0.6193, 0.2753], ["H", "2i", 0.0179, 0.3514, 0.4265], ["H", "2i", 0.072, 0.8539, 0.8073], ["H", "2i", 0.167, 0.179, 0.0904], ["H", "2i", 0.1772, 0.9175, 0.676], ["H", "2i", 0.296, 0.326, 0.03], ["H", "2i", 0.4208, 0.7563, 0.2636], ["N", "2i", 0.23, 0.317, 0.0789], ["S", "2i", 0.4319, 0.7558, 0.1009], ["Cl", "2i", 0.395, 0.7769, 0.4306]]}}, "notes_on_the_results": {"notes": ["DFT reaches this structure both by itself and after a learned potential has taken the relaxation's first steps. No distortion of lower symmetry was looked for, except any that an order of spins or orbitals brings, so the crystal may be unstable against one.", "Its volume ends 7% smaller than in the measured structure from which it began. The calculation leaves out thermal and zero-point expansion.", "The strongest bonds, judged by their lengths, form separate C₇H₆NSCl groups, and the shortest contact between those is H–H at 2.26 Å. Between atoms other than H it is N–S at 3.28 Å.", "No moments survive from a start with parallel spins.", "The band gap is direct, at the zone-boundary point k = (0, 0.5, 0). The valence bands are as high at the zone-boundary point k = (0.5, 0, 0), to within 0.01 eV. Here k is in the reciprocal axes of the conventional cell."]}, "run_times": {"relaxation_and_ground_state": ["The learned potential PET-MAD, first guess at the structure, which DFT may not use (32 atoms): 23 s on 4 vCPUs (AMD EPYC).", "r²SCAN+rVV10 single point, 2 runs (32 atoms, 24 k-points, spin-polarised): 6 to 9 s each on 16 vCPUs (AMD EPYC).", "r²SCAN+rVV10 relaxation, 5 runs (32 atoms): from 6 s (18 k-points, 5 steps) to 20 s (16 k-points, 11 steps) on 16 vCPUs, summing to 73 s.", "r²SCAN+rVV10 single point with band energies, 2 runs (32 atoms, 30 k-points): 10 s (bands at 58 k-points) and 13 s (bands at 91 k-points) on 16 vCPUs (AMD EPYC).", "Together these used 31 vCPU-minutes."]}}